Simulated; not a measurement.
{"formula": "NaCo2InF8", "space_group": "Cmmm", "property": "altermagnetism and spin splitting", "method": {"name": "r²SCAN+U (U = 2.3 eV on Co)", "program": "dft", "known_error": "Its classing of a given order agreed with a second analysis for all 137 antiferromagnets in our tests, so it is as sure as the calculated order and structure."}, "notes": ["These values belong to the calculated collinear order, which may well not be the real one, and another order would have others.", "The remaining notes are on the crystal's structure and ground state.", "In our tests on five chlorides and bromides, the gap in r²SCAN with a U was up to 1.5 eV too narrow. We have tested no fluoride, whose gap may be several eV too narrow.", "r²SCAN+U can choose the wrong magnetic order, or give one to a crystal that really has none."], "values": {"is_altermagnet": false, "largest_spin_moment_within_a_sphere_μB": 2.64}, "structure": {"cell": {"a": 6.861, "b": 6.886, "c": 6.52}, "sites": [["Na", "2a", 0, 0, 0], ["Co", "4l", 0, 0.5, 0.2423], ["In", "2d", 0, 0, 0.5], ["F", "4i", 0, 0.3178, 0], ["F", "4j", 0, 0.3085, 0.5], ["F", "8o", 0.2051, 0, 0.268]], "relaxed_in": "r²SCAN+U (U = 2.3 eV on Co)", "starting_structure": "a calculated one from the Alexandria database"}, "ground_state": {"method": "r²SCAN+U", "program": "dft", "energy_above_hull_meV_per_atom": 23, "magnetic_order": "antiferromagnetic"}, "notes_on_the_results": {"notes": ["In the calculated order, spins are opposed in all of the Co–Co pairs at 3.16 Å and in all at 3.36 Å. The real crystal's pattern can be another.", "It isn't an altermagnet, since an inversion takes one spin's atoms to the other's, which makes the two spins' bands the same at every k-point. None of the orders that were searched is one."]}}